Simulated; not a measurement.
{"property": "binding energies and charge levels of a defect pair", "host": "hafnon, HfSiO₄", "formula": "HfSiO4", "space_group": "I4_1/amd", "defect": "B on a site of Si next to F on a site of O", "symbol": "B_Si–F_O", "method": "The defects' values and the gaps are calculated by DFT, and not measured. The main ones are the hybrid HSE06's, with PBE0's and r²SCAN's beside them where those were obtained. The program is the DFT code, a plane-wave PAW code, at 420 eV, with one mean-value k-point in each supercell. In every functional the cell is held at r²SCAN's lattice, and the host's sites and the distances between them are r²SCAN's. At each charge r²SCAN relaxed many starts in the small cell (sites, bonds made or broken, spins and random moves), and the best of those in the main cell. HSE06 then relaxed the best few at the charges that might be stable, with further starts where a carrier might settle on one atom. PBE0, whose gap is wider, relaxed HSE06's lowest states again. Charged cells have Kumagai and Oba's correction (Phys. Rev. B 89, 195205), by our own code, with the static permittivity. Band edges are the perfect crystal's in the same functional, a hybrid's from a coarse mesh plus r²SCAN's change to a fine one, and they aren't shifted to the measured gap. As a check of the size, r²SCAN's lowest structures were relaxed again in the large cell. There is no spin–orbit coupling, dispersion term or vibrational energy. Each run's spin is collinear and fixed. Open shells with no net spin were tried only on dangling bonds in a covalent crystal, or where some moments had turned over by themselves. Holes on separate anions were mostly tried only with parallel spins, so their net spin is undecided.", "known_error": "Against 60 measured levels of pairs, most of them in Si and none a deep one in an oxide, this method's HSE06 missed by 0.09 eV on average and by at most 0.42, so close levels or spins may be in the wrong order, and 14 of the 60 came out metastable or at or beyond a band's edge. Against 18 measured binding energies HSE06 missed by 0.21 eV on average and by at most 0.74, nearly always binding too strongly. Other functionals' values weren't checked against measurements. Levels in wide-gap oxides and nitrides are probably less sure, since they move with the share of exact exchange. The large cell moved about 95% of r²SCAN's levels and bindings by 0.09 eV or less, though it tends to move a layered host's further. Searching 61 defects again, with three times the random moves, found a lower state in HSE06 for 5 of them, by 0.2 to 0.5 eV, and at 7 of 183 stable charges.", "definitions": "The two parts are nearest neighbours of their kinds of site, and an interstitial lies beside its partner or on an atom beside it. A binding energy is the separate parts' energy less the pair's, so it's positive where they attract. At a fixed charge the parts share it in the cheapest way that their counted states allow, which may leave a hole (h⁺) or an electron (e⁻) to the crystal. At a given Fermi level each has its own stable charge, and electrons come and go at that level. A neutral defect is the lowest of its neutral state and its charged ones with their carriers given to the crystal, at the band's edge or self-trapped. Each charge has the lowest sites, shape and spin that were found for it, so a level may join states on unlike sites. Levels are thermodynamic. Stable charges, structures and unlabelled values are HSE06's. A level at or just beyond an edge is of a localised state, and may lie inside the real gap, above all where HSE06's is too narrow. Another functional's values are for the same charges, from its own valence band, and may lie outside its own gap. They're left out where no such state was obtained in it, or its lowest isn't counted. A state isn't counted if a carrier has over 30% of its weight spread on the far half of the atoms, so shallow, hydrogen-like levels are missing, and such a donor or acceptor shows as charged across the gap. Nor is one in which the host breaks down at an extreme charge, by joining its anions with more holes than the parts bring or by further atoms leaving their sites, though most that have a milder charge's shape do count, as do most pairs with v_O at +2. Such states weren't searched in full. A state's energy is its cell's less the perfect cell's, with its electrons exchanged at the valence band's top and no reservoir for its atoms. Its nearest atoms are in Å from its middle. An atom's moment is the spin in its share of the cell, which can be a neighbour's dangling bond's. A small v is a vacancy.", "notes_with_values_in_HSE06_unless_they_name_another_method": ["Some of these results are doubtful; see the notes after them."], "band_gap_eV": {"HSE06": 7.24, "PBE0": 8.02, "r2SCAN": 6.0}, "binding_energies": {"at_fixed_charge": [{"reaction": "B_Si(0) + F_O(+1) → B_Si–F_O(+1)", "binding_eV": {"HSE06": 0.91, "PBE0": 0.91, "r2SCAN": 1.03}}, {"reaction": "B_Si(-1) + F_O(+1) → B_Si–F_O(0)", "binding_eV": {"HSE06": 1.7, "PBE0": 1.71, "r2SCAN": 1.69, "r2SCAN_in_the_large_cell": 1.69}}, {"reaction": "B_Si(-1) + F_O(-1) → B_Si–F_O(-2)", "binding_eV": {"HSE06": -0.35, "PBE0": -0.35, "r2SCAN": -0.29, "r2SCAN_in_the_large_cell": -0.28}}], "by_fermi_level_in_HSE06": [{"fermi_level": "the valence band's top", "reaction": "B_Si(+1) + F_O(+1) + e⁻ → B_Si–F_O(+1)", "doubt": "Undecided, since in HSE06 it would move by -1.3 eV with the rearranged states that aren't counted.", "binding_eV": {"HSE06": 0.27}}, {"fermi_level": "mid-gap", "reaction": "B_Si(-1) + F_O(+1) → B_Si–F_O(0)", "binding_eV": {"HSE06": 1.7}}, {"fermi_level": "the conduction band's bottom", "reaction": "B_Si(-1) + F_O(-1) → B_Si–F_O(-2)", "binding_eV": {"HSE06": -0.35}}], "between_neutral_defects_in_HSE06": {"binding_eV": {"HSE06": 6.76}, "with_their_carriers_in_the_crystal": []}, "further_apart_in_r2SCAN": {"charge": 0, "about": "Some pairings beyond nearest neighbours, on the nearest pair's kinds of site, each relaxed once at its spin, with no search. A negative energy means that it's bound more strongly.", "pairings": [{"sites_apart_Å": 3.3, "energy_above_the_nearest_pair_eV": {"r2SCAN": 1.39}}, {"sites_apart_Å": 3.53, "energy_above_the_nearest_pair_eV": {"r2SCAN": 1.46}}, {"sites_apart_Å": 3.99, "energy_above_the_nearest_pair_eV": {"r2SCAN": 1.52}}, {"sites_apart_Å": 4.34, "energy_above_the_nearest_pair_eV": {"r2SCAN": 1.45}}]}}, "stable_charges_in_HSE06": [1, 0, -2], "charge_transition_levels": [{"transition": "(+1/0)", "above_valence_band_eV": {"HSE06": 0.36, "PBE0": 0.75, "r2SCAN": -0.14}, "below_conduction_band_in_HSE06_eV": 6.88}, {"transition": "(0/-2)", "above_valence_band_eV": {"HSE06": 6.5, "PBE0": 6.9, "r2SCAN": 5.64, "r2SCAN_in_the_large_cell": 5.64}, "below_conduction_band_in_HSE06_eV": 0.74}], "levels_of_metastable_charges_between": [{"transition": "(0/-1)", "above_valence_band_eV": {"HSE06": 7.08, "r2SCAN": 6.08}, "below_conduction_band_in_HSE06_eV": 0.16}, {"transition": "(-1/-2)", "above_valence_band_eV": {"HSE06": 5.92, "r2SCAN": 5.21}, "below_conduction_band_in_HSE06_eV": 1.32}], "parts_alone": {"B_Si": {"stable_charges_in_HSE06": [1, 0, -1], "charge_transition_levels": [{"transition": "(+1/0)", "above_valence_band_eV": {"HSE06": 0.65, "PBE0": 1.03, "r2SCAN": -0.08, "r2SCAN_in_the_large_cell": -0.09}, "below_conduction_band_in_HSE06_eV": 6.59}, {"transition": "(0/-1)", "above_valence_band_eV": {"HSE06": 1.15, "PBE0": 1.55, "r2SCAN": 0.52, "r2SCAN_in_the_large_cell": 0.52}, "below_conduction_band_in_HSE06_eV": 6.09}]}, "F_O": {"stable_charges_in_HSE06": [1, -1], "charge_transition_levels": [{"transition": "(+1/-1)", "above_valence_band_eV": {"HSE06": 5.47, "PBE0": 5.87, "r2SCAN": 4.65, "r2SCAN_in_the_large_cell": 4.65}, "below_conduction_band_in_HSE06_eV": 1.77}], "levels_of_metastable_charges_between": [{"transition": "(+1/0)", "above_valence_band_eV": {"HSE06": 6.21, "r2SCAN": 5.32}, "below_conduction_band_in_HSE06_eV": 1.03}, {"transition": "(0/-1)", "above_valence_band_eV": {"HSE06": 4.73, "r2SCAN": 3.98}, "below_conduction_band_in_HSE06_eV": 2.51}]}}, "states": [{"method": "HSE06", "charge": 2, "stable_for_fermi_levels_eV": null, "net_spin_μB": 2, "structure": "One B lies 0.49 Å from a 4-fold site of Si, with 3 O at 1.34 to 1.43 Å. One F lies on a 3-fold site of O, with 2 Hf at 2.07 to 2.28 Å, 1 B at 2.25 Å and 2 O at 2.41 to 2.44 Å. Those two atoms are 2.25 Å apart. Its largest moments, in μB, are 0.79 on O and 0.69 on O.", "energy_eV": {"HSE06": 240.405}, "of_which_Kumagai_Oba_correction_eV": 0.382}, {"method": "HSE06", "charge": 1, "stable_for_fermi_levels_eV": [0.0, 0.36], "net_spin_μB": 1, "structure": "One F lies on a 3-fold site of O, with 2 Hf at 2.10 to 2.23 Å, 1 B at 2.22 Å and 2 O at 2.40 to 2.42 Å. One B lies 0.48 Å from a 4-fold site of Si, with 3 O at 1.35 to 1.43 Å. Those two atoms are 2.22 Å apart. Its largest moments, in μB, are 0.79 on O.", "energy_eV": {"HSE06": 240.006}, "of_which_Kumagai_Oba_correction_eV": 0.072, "nearest_atoms": ["F 0.00 0.80 0.77", "B 0.00 -0.80 -0.77", "O 1.15 -0.57 -1.43", "O -1.15 -0.57 -1.43", "O 0.00 -1.59 0.43", "Hf 0.00 2.88 1.10", "Hf 0.00 -0.42 2.64", "O 0.00 1.62 3.03", "Hf 0.00 -0.49 -3.43", "O 2.02 -0.51 2.12", "O -2.02 -0.51 2.12", "O 1.20 2.80 -0.80", "O -1.21 2.80 -0.80", "O 0.00 -2.57 -2.98"], "next_state_found": {"method": "HSE06", "higher_by_eV": {"HSE06": 0.03}, "net_spin_μB": 1, "structure": "One F lies on a 3-fold site of O, with 2 Hf at 2.10 to 2.23 Å, 1 B at 2.17 Å and 3 O at 2.39 to 2.69 Å. One B lies 0.48 Å from a 4-fold site of Si, with 3 O at 1.36 to 1.41 Å. Those two atoms are 2.17 Å apart. Its largest moments, in μB, are 0.70 on O and 0.14 on O."}}, {"method": "HSE06", "charge": 0, "stable_for_fermi_levels_eV": [0.36, 6.5], "net_spin_μB": 0, "structure": "One F lies on a 3-fold site of O, with 2 Hf at 2.08 to 2.21 Å, 1 B at 2.26 Å and 2 O at 2.39 to 2.45 Å. One B lies 0.52 Å from a 4-fold site of Si, with 3 O at 1.39 Å. Those two atoms are 2.26 Å apart.", "energy_eV": {"HSE06": 240.369}, "of_which_Kumagai_Oba_correction_eV": 0, "nearest_atoms": ["F 0.00 0.88 0.71", "B 0.00 -0.88 -0.71", "O 0.00 -1.57 0.50", "O 1.13 -0.58 -1.46", "O -1.13 -0.58 -1.46", "Hf 0.00 2.92 1.07", "Hf 0.00 -0.42 2.50", "O 0.00 1.65 2.97", "Hf 0.00 -0.45 -3.39", "O 1.21 2.86 -0.83", "O -1.21 2.87 -0.83", "O 2.06 -0.42 2.12", "O -2.06 -0.42 2.12", "O 0.00 -2.55 -3.04"]}, {"method": "HSE06", "charge": -1, "stable_for_fermi_levels_eV": null, "net_spin_μB": 1, "structure": "One F lies on a 3-fold site of O, with 2 Hf at 2.06 to 2.18 Å, 2 O at 2.38 to 2.50 Å and 1 B at 2.64 Å. One B lies 0.91 Å from a 4-fold site of Si, with 3 O at 1.44 to 1.46 Å. Those two atoms are 2.64 Å apart. Its largest moments, in μB, are 0.40 on B and 0.16 on Si.", "energy_eV": {"HSE06": 247.449}, "of_which_Kumagai_Oba_correction_eV": 0.184}, {"method": "HSE06", "charge": -2, "stable_for_fermi_levels_eV": [6.5, 7.24], "net_spin_μB": 0, "structure": "One F lies on a 3-fold site of O, with 2 Hf at 2.05 to 2.18 Å and 2 O at 2.38 to 2.50 Å. One B lies between the sites, with 3 O at 1.49 to 1.54 Å and 1 Si at 2.07 Å. A 4-fold site of Si is empty, 1.75 Å from the F and 1.12 Å from the B. Those two atoms are 2.84 Å apart.", "energy_eV": {"HSE06": 253.37}, "of_which_Kumagai_Oba_correction_eV": 0.64, "nearest_atoms": ["F 0.00 1.22 0.92", "B 0.00 -1.12 -0.69", "O 0.00 -1.28 0.80", "O 1.15 -0.33 -1.33", "O -1.15 -0.33 -1.33", "Hf 0.00 3.24 1.29", "Si 0.00 -3.00 -1.57", "Hf 0.00 -0.12 2.64", "O -0.01 1.98 3.18", "O 0.00 -2.18 -3.04", "Hf 0.00 -0.11 -3.19", "O 1.26 -3.58 -0.61", "O -1.26 -3.58 -0.61", "O -1.21 3.20 -0.62", "O 1.21 3.20 -0.62", "O -2.08 -0.08 2.34", "O 2.08 -0.09 2.33", "Hf 0.00 -3.36 1.24"], "next_state_found": {"method": "HSE06", "higher_by_eV": {"HSE06": 0.5}, "net_spin_μB": 0, "structure": "One B lies between the sites, with 2 O at 1.38 to 1.41 Å and 1 Si at 2.05 Å. One F lies on a 3-fold site of O, with 2 Hf at 2.05 to 2.24 Å, 1 B at 2.32 Å and 2 O at 2.38 to 2.49 Å. A 4-fold site of Si is empty, 1.36 Å from the B and 1.77 Å from the F. Those two atoms are 2.32 Å apart."}}, {"method": "HSE06", "charge": -3, "stable_for_fermi_levels_eV": null, "net_spin_μB": 1, "structure": "One F lies between the sites, with 2 Hf at 2.05 to 2.14 Å, 4 O at 2.19 to 2.42 Å, 1 Si at 2.25 Å and 1 B at 2.56 Å. One B lies on a 4-fold site of Si, with 4 O at 1.49 to 1.55 Å. A 3-fold site of O is empty, 1.31 Å from the F and 3.65 Å from the B. Those two atoms are 2.56 Å apart. Of the host's other atoms, these have drawn together: Si–Hf from 3.61 to 2.84 Å. Its largest moments, in μB, are 0.36 on Hf and 0.22 on Hf.", "energy_eV": {"HSE06": 261.238}, "of_which_Kumagai_Oba_correction_eV": 1.242}, {"method": "HSE06", "charge": -4, "stable_for_fermi_levels_eV": null, "net_spin_μB": 0, "structure": "One B lies between the sites, with 2 O at 1.49 to 1.54 Å and 1 Si at 2.06 Å. One F lies on a 3-fold site of O, with 2 Hf at 2.01 to 2.25 Å and 2 O at 2.38 to 2.44 Å. A 4-fold site of Si is empty, 1.79 Å from the B and 1.80 Å from the F. Those two atoms are 2.89 Å apart.", "energy_eV": {"HSE06": 268.267}, "of_which_Kumagai_Oba_correction_eV": 2.13}, {"method": "HSE06", "charge": -5, "stable_for_fermi_levels_eV": null, "net_spin_μB": 1, "structure": "One B lies between the sites, with 2 O at 1.42 to 1.44 Å and 1 Si at 2.03 Å. One F lies on a 3-fold site of O, with 2 Hf at 2.04 to 2.21 Å and 2 O at 2.38 to 2.56 Å. A 4-fold site of Si is empty, 1.64 Å from the B and 1.76 Å from the F. Those two atoms are 2.68 Å apart. Of the host's other atoms, these have drawn together: Si–Si from 3.61 to 2.34 Å. Of the host's other atoms, these have drawn apart: Si–O from 1.62 to 2.66 Å. Its largest moments, in μB, are 0.36 on Hf and 0.26 on B.", "energy_eV": {"HSE06": 275.718}, "of_which_Kumagai_Oba_correction_eV": 3.053}, {"method": "HSE06", "charge": -6, "stable_for_fermi_levels_eV": null, "net_spin_μB": 0, "structure": "One B lies between the sites, with 1 O at 1.46 Å, 1 Si at 1.96 Å and 2 Hf at 2.23 to 2.44 Å. One F lies on a 3-fold site of O, with 2 Hf at 2.01 to 2.23 Å and 2 O at 2.37 to 2.48 Å. A 4-fold site of Si is empty, 2.26 Å from the B and 1.80 Å from the F. Those two atoms are 3.21 Å apart. Of the host's other atoms, these have drawn together: Si–Hf from 3.61 to 2.94 Å.", "energy_eV": {"HSE06": 283.192}, "of_which_Kumagai_Oba_correction_eV": 4.623}, {"method": "HSE06", "charge": -7, "stable_for_fermi_levels_eV": null, "net_spin_μB": 1, "structure": "One B lies between the sites, with 1 O at 1.50 Å, 1 Si at 2.02 Å and 3 Hf at 2.29 to 2.47 Å. One F lies on a 3-fold site of O, with 2 Hf at 1.99 to 2.26 Å and 2 O at 2.37 to 2.51 Å. A 4-fold site of Si is empty, 2.10 Å from the B and 1.78 Å from the F. Those two atoms are 3.66 Å apart. Of the host's other atoms, these have drawn together: Hf–Si from 3.61 to 2.98 Å, Hf–Si from 3.61 to 2.90 Å and O–Hf from 2.26 to 1.89 Å. Of the host's other atoms, these have drawn apart: O–Hf from 2.26 to 2.99 Å. Its largest moments, in μB, are 0.19 on Hf and 0.11 on Hf.", "energy_eV": {"HSE06": 291.577}, "of_which_Kumagai_Oba_correction_eV": 6.314}], "search": {"charges_tried": [-8, -7, -6, -5, -4, -3, -2, -1, 0, 1, 2], "r2SCAN_relaxations_in_the_small_cell": 607, "r2SCAN_relaxations_in_the_main_cell": 67, "HSE06_relaxations": 35}, "host_crystal": {"lattice": "relaxed in r²SCAN", "primitive_cell_Å": ["3.2908 3.2908 2.9857", "-3.2908 -3.2908 2.9857", "3.2908 -3.2908 -2.9857"], "atoms_Å": ["Hf 0.0000 -1.6454 0.7464", "Hf 3.2908 -1.6454 2.2393", "Si 3.2908 -1.6454 -0.7464", "Si 0.0000 -1.6454 3.7321", "O 3.2908 -2.8605 -1.8219", "O 0.0000 -0.4302 4.8076", "O 1.2151 -1.6454 2.6566", "O 2.0756 -1.6454 0.3291", "O 0.0000 -3.7210 1.1637", "O 3.2908 0.4302 1.8219", "O -1.2151 -1.6454 2.6566", "O 4.5059 -1.6454 0.3291"], "static_permittivity_in_r2SCAN_xx_yy_zz": [11.6, 11.6, 11.6], "supercells": {"small": {"atoms": 96, "nearest_image_Å": 11.1}, "main": {"atoms": 180, "nearest_image_Å": 13.7, "matrix": [[3, 1, 1], [-1, 0, 2], [-2, -3, -2]], "k_point": [0.23, -0.23, 0.25]}, "large": {"atoms": 360, "nearest_image_Å": 15.9}}}, "notes_on_the_results": {"notes_with_values_in_HSE06_unless_they_name_another_method": ["As the cell gives it, B_Si would also take the charge -3 within 0.3 eV of the conduction band. That isn't counted, as those electrons may be the host's own, and so may those of any level as near to that band.", "B_Si(+2) has a state in which atoms of the host have joined or left their sites to take the further holes, which isn't counted. It would lie under the less positive charges for a Fermi level below 0.96 eV.", "F_O(-1) has more of the host's atoms off their sites than at +1, so its further carriers may be held by the rearranged host as much as by the defect.", "As the cell gives it, F_O would also take the charge -3 within 0.3 eV of the conduction band. That isn't counted, as those electrons may be the host's own, and so may those of any level as near to that band."]}, "run_times": ["search of many r²SCAN relaxations, four at a time, in the small cell, 14 runs (96 atoms): 1,101 to 3,128 s each on 16 vCPUs (AMD EPYC, Intel Xeon).", "r²SCAN relaxation, in the main cell, 72 runs: 76 to 800 s each on 8 vCPUs (AMD EPYC, Intel Xeon).", "HSE06 band edges, in the primitive cell (12 atoms): 20 s on 32 vCPUs (AMD EPYC).", "r²SCAN band edges, in the primitive cell, 2 runs (12 atoms): 6 to 15 s each on 32 vCPUs (AMD EPYC).", "HSE06 relaxation, in the main cell, 36 runs: 7 to 31 s each on one H100.", "r²SCAN relaxation, in the large cell, 3 runs: 5 to 15 s each on one H100.", "r²SCAN relaxation, in the large cell: 274 s on 16 vCPUs (AMD EPYC).", "PBE0 relaxation, in the main cell, 4 runs: 7 to 16 s each on one H100.", "PBE0 band edges, in the primitive cell (12 atoms): 15 s on 32 vCPUs (AMD EPYC)."]}